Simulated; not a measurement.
{"formula": "C9H19O4PSi", "space_group": "P2_1", "property": "effective masses", "method": {"name": "r²SCAN+rVV10 without spin–orbit coupling or phonons, as the bare bands' conductivity masses, averaged over each edge's carriers at 300 K", "program": "The DFT code and BoltzTraP2 26.3.1"}, "notes": ["A carrier's mass is the harmonic mean over directions.", "The distance to the next band is the least at one k-point, among the states within 0.1 eV of the edge.", "A density-of-states mass gives the effective density of states at 300 K, and can lie under the conductivity mass where a band isn't parabolic.", "Coordinates of k are in the reciprocal axes of the conventional cell.", "The remaining notes are on the crystal's structure and ground state.", "In a crystal of molecules, the gap in r²SCAN+rVV10 was typically 35 to 45% narrower than by G₀W₀ in our tests."], "values": {"electron_mass_mₑ": 6.0, "electron_masses_by_direction_mₑ": {"along c": 3.1, "along b": 7.6, "normal to the bc plane": 23}, "electron_density_of_states_mass_mₑ": 8.9, "effective_density_of_conduction_states_at_300_K_per_cm3": 6.6e+20, "conduction_bottom_at": "zone-boundary point k = (0, 0.5, 0.5)", "distance_to_the_next_conduction_band_eV": 0.0, "hole_mass_mₑ": 13, "hole_masses_by_direction_mₑ": {"at 6° from [101]": 8.7, "along b": 14, "at 2° from [10−1]": 21}, "hole_density_of_states_mass_mₑ": 8.2, "effective_density_of_valence_states_at_300_K_per_cm3": 5.9e+20, "valence_top_at": "zone-boundary point k = (0.5, 0, 0)", "distance_to_the_next_valence_band_eV": 0.0}, "structure": {"cell": {"a": 9.07, "b": 7.32, "c": 9.693, "beta": 102.45}, "sites": [["H", "2a", 0.0293, 0, 0.1059], ["H", "2a", -0.0247, 0.709, 0.4032], ["H", "2a", -0.0048, 0.4681, 0.3949], ["H", "2a", 0.0404, 0.5824, 0.5602], ["H", "2a", 0.0643, 0.8938, 0.8695], ["H", "2a", 0.09, 0.4433, 0.779], ["H", "2a", 0.1046, 0.3242, 0.9394], ["H", "2a", 0.2121, 0.851, 0.7808], ["H", "2a", 0.2502, 0.9663, 0.9455], ["H", "2a", 0.2547, 0.2551, 0.1723], ["H", "2a", 0.3033, 0.045, 0.2668], ["H", "2a", 0.3032, 0.0821, 0.6372], ["H", "2a", 0.2979, 0.1959, 0.7989], ["H", "2a", 0.3592, 0.8165, 0.5034], ["H", "2a", 0.4351, 0.2288, 0.2896], ["H", "2a", 0.4275, 0.521, 0.8589], ["H", "2a", 0.4569, 0.4406, 0.0358], ["H", "2a", 0.464, 0.208, 0.7273], ["H", "2a", 0.5036, 0.6668, 1.0022], ["Si", "2a", 0.2267, 0.6327, 0.9742], ["C", "2a", 0.043, 0.5921, 0.4486], ["C", "2a", 0.0854, 0.4589, 0.8901], ["C", "2a", 0.1835, 0.8575, 0.8847], ["C", "2a", 0.2055, 0.6227, 0.4338], ["C", "2a", 0.2124, 0.6482, 0.2856], ["C", "2a", 0.219, 0.6506, 0.1617], ["C", "2a", 0.3158, 0.1929, 0.2704], ["C", "2a", 0.341, 0.2011, 0.7028], ["C", "2a", 0.4221, 0.558, 0.967], ["P", "2a", 0.3222, 0.4169, 0.4867], ["O", "2a", 0.2502, 0.257, 0.3843], ["O", "2a", 0.2636, 0.7708, 0.523], ["O", "2a", 0.2779, 0.3654, 0.6303], ["O", "2a", 0.4849, 0.4481, 0.4945]], "relaxed_in": "r²SCAN+rVV10", "starting_structure": "a measured one from the Crystallography Open Database"}, "ground_state": {"method": "r²SCAN+rVV10", "program": "dft", "energy_above_hull_meV_per_atom": 270, "magnetic_order": "none"}, "notes_on_the_results": {"notes": ["Two bands meet at the conduction bottom, to within 5 meV.", "The remaining notes are on the crystal's structure and ground state.", "Its volume ends 7% smaller than in the measured structure from which it began. The calculation leaves out thermal and zero-point expansion."], "on_the_method": {"known_error": "We have no test on crystals of molecules or on bands as narrow as its electrons' and holes', whose masses depend strongly on the functional, and whose real carriers often hop as small polarons."}}, "run_times": {"this_property": ["r²SCAN+rVV10 single point with band energies, 6 runs (68 atoms, 18 k-points): from 14 s (bands at 1 k-point) to 2.9 min (bands at 320 k-points) on 16 vCPUs, summing to 7.3 min.", "BoltzTraP2, band interpolation and Boltzmann transport (68 atoms, 6 bands, 301 irreducible k-points): 3 s on 4 vCPUs (AMD EPYC).", "Together these used 1.9 vCPU-hours."]}}